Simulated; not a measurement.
{"material": "Fe(110) on HfO₂(210) (polar orthorhombic hafnia structure)", "family": "metal films on oxides and halides", "design": {"metal": "Fe(110)", "substrate": "o-HfO2(210)"}, "interface": "Fe(110) on HfO₂(210) (polar orthorhombic hafnia structure)", "metal_structure": "bcc", "model": "A clean film on a clean face, at 0 K. It is strained to a common cell with at least six of its atoms to a layer, and never to a smaller one or a multiple of that, even where the two lattices match, so it usually meets the face at many different sites. The work of adhesion is the work to part them, or twice the metal's surface energy if that is less. The contact angle follows from it by the Young–Dupré equation.", "method": "r²SCAN+rVV10 with PAW at 450 eV, in the DFT code. The learned potential PET-MAD searched for the face's reconstruction and the film's placing, and DFT relaxed the lowest that it found, with the ceramic's lower half held and the film's outer layers rigid. There is no dipole correction. Each material's crystal and surface energy, and an insulator's band edges, were calculated once beforehand, and aren't among this design's timed runs.", "check_against_measurements": {"summary": "The work of adhesion was compared with published wetting, mostly read at second hand (Harding 1970, Ogino 1973, Li 1992, Gladkikh 2015, and others). Nearly all is of liquid drops, whose works were divided by 0.78, the median ratio of the liquids' measured tensions to the calculated surface energies. On 46 pairs, changes were 0.73 J/m² off, against 0.84 for predicting none, but changes of substrate alone were no better than predicting none, and Fe, Co and Ni on silica came out about 1 J/m² too low. So the least change is supported only for a change of metal. A single contact angle, fitted to all pairs, does better, at 0.60. Pairs that reacted in the laboratory were left out, though some are allowed here, such as Ti on MgO. The angle was not scored, and the height and the barrier are unchecked. Three pairs that were found later, on Y₂O₃ and BaTiO₃, were missed by 0.4 to 0.6 J/m², and leave those figures nearly as they are. Only 16 of the listed crystals were compared, so the rest are unchecked, as are films of Sb, Bi and compounds.", "properties": {"work of adhesion": {"bar": "missed, with an error in a change of 0.73 J/m² where at most 0.45 was allowed, and 73% of signs right where 80% were needed", "least_change_taken_as_resolved": "0.8 J/m²"}}, "failed": {"a work of adhesion's change between two substrates": "an error in a change of 0.68 J/m², against a bar of 0.45 and 0.60 for predicting no change"}}, "warnings": ["PET-MAD has no spin and distorts iron films, so this placing is little better than random. A defect left in the film can lower the work by about 0.25 J/m².", "The pair was screened for reactions by a potential with no spin, which can miss this metal's."], "work_of_adhesion_J_per_m2": 1.77, "work_to_part_J_per_m2": 1.77, "work_to_part_before_sides_relax_J_per_m2": 2.47, "work_to_part_by_PET_MAD_J_per_m2": 1.54, "given_back_as_sides_relax_J_per_m2": {"film": 0.11, "ceramic": 0.59}, "contact_angle_degrees": 112, "metal_surface_energy_J_per_m2": 2.84, "ceramic_surface_energy_mean_of_both_faces_J_per_m2": 1.91, "first_layer_above_highest_ceramic_atom_angstrom": 1.54, "first_layer_to_nearest_ceramic_atom": {"Fe–O": {"least_angstrom": 2.02, "mean_angstrom": 2.43, "film_atoms": 10, "film_atoms_near_the_least": 6, "near_means_within_angstrom": 0.35}, "Fe–Hf": {"least_angstrom": 2.57, "mean_angstrom": 3.02, "film_atoms": 10, "film_atoms_near_the_least": 3, "near_means_within_angstrom": 0.35}}, "in_the_top_angstrom_of_a_cell_of_the_bare_face": "4 O and 2 Hf", "area_angstrom2": 57.1, "film_principal_strains": [0.04, -0.0473], "angle_as_laid_between_film_shortest_in_plane_bond_and_face_shortest_repeat_degrees": 0.0, "k_mesh": [5, 2, 1], "electron_barrier_with_HSE06_edges_eV": 2.28, "ceramic_HSE06_gap_on_its_mesh_eV": 6.14, "barrier_range_over_the_middle_atoms_eV": 0.57, "barrier_definition": "The bulk's HSE06 conduction edge, lined up on the electrostatic potential at the slab's middle atoms, less the slab's r²SCAN+rVV10 Fermi level. The range is the span of those atoms' line-ups. That span is between single sites of a thin, relaxed slab, and isn't the mean's error. In 173 test designs the innermost atoms alone moved the mean by at most about 0.25 eV.", "bulk_HSE06_and_r2SCAN_edges_seconds_on_16_CPUs": 103, "crystals": ["HfO₂ is indexed in Pca21, with a = 5.230 Å, b = 5.018 Å, c = 5.045 Å, as DFT relaxed it. It started from the Materials Project's entry mp-685097, which PET-MAD relaxed first."], "structure_relaxed_by_PET_MAD": {"cell_angstrom": [[0.0, 5.045, 0.0], [-11.317, 0.0, 0.0], [0.0, 0.0, 26.941]], "elements": ["O", "Hf", "Hf", "O", "O", "O", "O", "O", "O", "Hf", "Hf", "O", "O", "Hf", "Hf", "O", "O", "O", "O", "O", "O", "Hf", "Hf", "O", "O", "Hf", "Hf", "O", "O", "O", "O", "O", "O", "Hf", "Hf", "O", "O", "Hf", "Hf", "O", "O", "O", "O", "O", "O", "Hf", "Hf", "O", "Fe", "Fe", "Fe", "Fe", "Fe", "Fe", "Fe", "Fe", "Fe", "Fe", "Fe", "Fe", "Fe", "Fe", "Fe", "Fe", "Fe", "Fe", "Fe", "Fe", "Fe", "Fe", "Fe", "Fe", "Fe", "Fe", "Fe", "Fe", "Fe", "Fe", "Fe", "Fe", "Fe", "Fe", "Fe", "Fe", "Fe", "Fe", "Fe", "Fe"], "positions_angstrom": [[-1.118, 0.884, 5.508], [-11.105, 2.067, 6.302], [-5.376, 0.134, 6.146], [-6.917, 1.157, 5.5], [-3.79, 1.349, 6.277], [-3.675, 3.916, 6.505], [-9.489, 0.938, 6.467], [-9.478, 3.449, 6.583], [-6.132, 3.438, 6.861], [-7.842, 2.287, 6.874], [-2.191, 0.112, 7.008], [-0.951, 3.43, 7.223], [-5.636, 0.897, 7.959], [-4.301, 2.605, 7.928], [-9.731, 4.888, 8.193], [-0.27, 0.979, 8.012], [-8.145, 1.214, 8.583], [-8.065, 3.75, 8.79], [-2.804, 1.268, 8.686], [-2.764, 3.77, 8.994], [-10.512, 3.242, 9.258], [-1.077, 2.526, 9.221], [-6.578, 0.004, 9.523], [-5.469, 3.215, 9.529], [-9.971, 0.693, 10.233], [-8.835, 2.467, 10.287], [-2.96, 0.062, 10.513], [-4.869, 0.758, 10.56], [-1.263, 1.268, 10.842], [-1.248, 3.795, 11.084], [-7.287, 1.238, 11.079], [-7.227, 3.752, 11.295], [-3.738, 3.533, 11.814], [-5.578, 2.471, 11.573], [-10.998, -0.035, 11.834], [-9.856, 3.253, 11.867], [-3.118, 0.982, 12.47], [-1.846, 2.558, 12.636], [-7.451, 4.962, 12.952], [-9.304, 0.754, 12.845], [-5.818, 1.106, 13.274], [-5.834, 3.577, 13.441], [-0.483, 1.193, 13.333], [-0.348, 3.702, 13.604], [-8.389, 3.594, 14.218], [-10.083, 2.394, 13.797], [-4.256, 4.819, 13.548], [-2.813, 3.416, 14.339], [-10.116, 6.212, 16.138], [-7.877, 7.449, 15.724], [-10.162, 3.741, 16.16], [-7.932, 4.809, 15.735], [-5.666, 6.17, 15.59], [-3.336, 7.186, 15.713], [-5.663, 8.602, 15.624], [-3.267, 4.683, 15.828], [-12.427, 5.981, 15.588], [-12.471, 8.519, 15.513], [-11.677, 7.232, 17.442], [-9.102, 7.618, 17.666], [-11.745, 4.624, 17.504], [-9.084, 5.106, 17.682], [-6.98, 6.225, 17.511], [-4.806, 7.377, 17.5], [-6.964, 3.726, 17.536], [-4.827, 4.892, 17.515], [-2.494, 5.959, 17.549], [-2.488, 3.35, 17.594], [-9.998, 6.693, 19.423], [-7.735, 7.702, 19.423], [-9.998, 4.171, 19.423], [-7.735, 5.18, 19.423], [-5.472, 6.188, 19.423], [-3.208, 7.198, 19.423], [-5.472, 8.711, 19.423], [-3.208, 4.675, 19.423], [-12.262, 5.684, 19.423], [-12.262, 8.206, 19.423], [-11.13, 7.45, 21.441], [-8.867, 8.459, 21.441], [-11.13, 4.927, 21.441], [-8.867, 5.936, 21.441], [-6.603, 6.945, 21.441], [-4.34, 7.954, 21.441], [-6.603, 4.423, 21.441], [-4.34, 5.432, 21.441], [-2.076, 6.441, 21.441], [-2.076, 3.918, 21.441]]}, "structure_relaxed_by_DFT": {"cell_angstrom": [[0.0, 5.045, 0.0], [-11.317, 0.0, 0.0], [0.0, 0.0, 26.941]], "elements": ["O", "Hf", "Hf", "O", "O", "O", "O", "O", "O", "Hf", "Hf", "O", "O", "Hf", "Hf", "O", "O", "O", "O", "O", "O", "Hf", "Hf", "O", "O", "Hf", "Hf", "O", "O", "O", "O", "O", "O", "Hf", "Hf", "O", "O", "Hf", "Hf", "O", "O", "O", "O", "O", "O", "Hf", "Hf", "O", "Fe", "Fe", "Fe", "Fe", "Fe", "Fe", "Fe", "Fe", "Fe", "Fe", "Fe", "Fe", "Fe", "Fe", "Fe", "Fe", "Fe", "Fe", "Fe", "Fe", "Fe", "Fe", "Fe", "Fe", "Fe", "Fe", "Fe", "Fe", "Fe", "Fe", "Fe", "Fe", "Fe", "Fe", "Fe", "Fe", "Fe", "Fe", "Fe", "Fe"], "positions_angstrom": [[-1.118, 0.884, 5.508], [-11.105, 2.067, 6.302], [-5.376, 0.134, 6.146], [-6.917, 1.157, 5.5], [-3.79, 1.349, 6.277], [-3.675, 3.916, 6.505], [-9.489, 0.938, 6.467], [-9.478, 3.449, 6.583], [-6.132, 3.438, 6.861], [-7.842, 2.287, 6.874], [-2.191, 0.112, 7.008], [-0.951, 3.43, 7.223], [-5.636, 0.897, 7.959], [-4.301, 2.605, 7.928], [-9.731, 4.888, 8.193], [-0.27, 0.979, 8.012], [-8.145, 1.214, 8.583], [-8.065, 3.75, 8.79], [-2.804, 1.268, 8.686], [-2.764, 3.77, 8.994], [-10.512, 3.242, 9.258], [-1.077, 2.526, 9.221], [-6.578, 0.004, 9.523], [-5.469, 3.215, 9.529], [-9.97, 0.695, 10.202], [-8.82, 2.466, 10.292], [-2.954, 0.05, 10.541], [-4.846, 0.748, 10.527], [-1.27, 1.237, 10.785], [-1.233, 3.768, 11.108], [-7.287, 1.242, 11.038], [-7.231, 3.764, 11.279], [-3.731, 3.486, 11.81], [-5.583, 2.462, 11.568], [-10.984, -0.049, 11.806], [-9.79, 3.281, 11.875], [-3.054, 0.898, 12.517], [-1.86, 2.557, 12.693], [-7.435, 4.919, 12.975], [-9.246, 0.78, 12.778], [-5.771, 1.027, 13.113], [-5.872, 3.52, 13.41], [-0.405, 1.241, 13.18], [-0.311, 3.717, 13.665], [-8.549, 3.788, 14.385], [-10.062, 2.357, 13.765], [-4.266, 4.752, 13.577], [-2.853, 3.331, 14.36], [-10.151, 6.693, 16.233], [-7.93, 7.634, 15.893], [-10.183, 4.226, 15.927], [-7.972, 5.186, 15.946], [-5.71, 6.12, 15.892], [-3.387, 7.11, 15.854], [-5.686, 8.666, 15.874], [-3.373, 4.646, 16.011], [-12.375, 5.742, 15.895], [-12.394, 8.244, 15.762], [-11.38, 7.478, 18.006], [-9.068, 8.438, 17.987], [-11.333, 4.93, 17.974], [-9.034, 5.898, 18.054], [-6.797, 6.913, 17.958], [-4.533, 7.922, 17.938], [-6.789, 4.382, 17.959], [-4.547, 5.402, 17.96], [-2.278, 6.406, 17.95], [-2.257, 3.883, 17.965], [-10.199, 6.663, 20.026], [-7.936, 7.672, 20.026], [-10.199, 4.141, 20.026], [-7.936, 5.15, 20.026], [-5.672, 6.158, 20.026], [-3.409, 7.168, 20.026], [-5.672, 8.681, 20.026], [-3.409, 4.645, 20.026], [-12.462, 5.654, 20.026], [-12.462, 8.176, 20.026], [-11.331, 7.42, 22.045], [-9.067, 8.429, 22.045], [-11.331, 4.897, 22.045], [-9.067, 5.906, 22.045], [-6.804, 6.915, 22.045], [-4.54, 7.924, 22.045], [-6.804, 4.393, 22.045], [-4.54, 5.402, 22.045], [-2.277, 6.411, 22.045], [-2.277, 3.888, 22.045]]}, "run_times": ["search of a film's placings with PET-MAD (88 atoms): 110 s on 16 vCPUs (Intel Xeon).", "r²SCAN+rVV10 relaxation of a slab, 7 runs (40 to 88 atoms): 59 to 1,632 s each on 16 vCPUs (AMD EPYC, Intel Xeon).", "r²SCAN+rVV10 levels of a slab (88 atoms): 155 s on 16 vCPUs (AMD EPYC)."]}